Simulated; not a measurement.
{"material": "AlN with Mg on 8.33% of the cation sites and Hf on 8.33% of the cation sites, as a (0001) film at +1% biaxial strain", "wanted": "its permittivity, stiffness and piezoelectric constants", "series": ["AlN with 4 Mg on cation sites and 4 X on cation sites, in a cell of 48 formula units, as a film at +1% strain: the element X changes", "AlN with 4 Mg on cation sites and 4 Hf on cation sites, in a cell of 48 formula units, as a film: the strain changes", "AlN with 4 X on cation sites and 4 Hf on cation sites, in a cell of 48 formula units, as a film at +1% strain: the element X changes", "AlN with n Mg on cation sites and n Hf on cation sites, in a cell of 48 formula units, as a film at +1% strain: the number n changes"], "method": "Plane-wave PAW DFT in our DFT code, at 0 K, in a neutral periodic cell of 48 formula units, Al40Mg4Hf4N48, with a smooth cutoff centred at 570 eV (510 in HSE06). Structures were searched with the learned potential PET-MAD, and relaxed on the forces of r²SCAN+rVV10. The cations are in one fixed quasi-random arrangement. The film is a bulk cell with no surfaces, whose plane is held at this strain from the same composition's stress-free wurtzite phase (positive is tensile). Its height is free. Values in r²SCAN, PBEsol and LDA are each relaxed again in that functional, on its own lattice. Gaps are between the last filled and the first empty level on four k-points that include Γ, after a search for lower electronic states, and HSE06's are on the r²SCAN+rVV10 structures. Optical permittivities and Born charges are by perturbation theory, on k-points that our DFT code refines. The ions' harmonic response, the stiffness and the Berry phases are by finite differences on the k-point (¼, ¼, ¼).", "definitions": "Permittivities are relative and at fixed strain, stiffnesses are at fixed field, and piezoelectric constants are the proper ones. All are those of one domain, with no part from moving walls, hopping defects or a change of phase. Axis 3 is c, from a cation to the anion that it bonds along c, and the tensors are averaged about it. d33f = e33/C33 and e31f = e31 − e33·C13/C33 are a clamped film's, kt² = e33²/(e33² + ε₀·ε33·C33), and the sound speed is the longitudinal one at open circuit. Stiffnesses are the slopes of the stress in the strained state, and C13 is that of σ3. The effective polar frequency is that at which one vibration with all the Born charges' strength would give the ions' part of the permittivity. The shifts are means along axis 3, for a field or a strain along it, and linearity is tested only there. Coordinations are Hoppe's effective ones.", "known_errors": ["Mean errors of r²SCAN+rVV10 against measurements at room temperature, with marks that were set beforehand: undoped wurtzites' stiffness, 5% on 15 values (mark 10%); undoped wurtzites' piezoelectric constants, 17% on 6 values (mark 20%); undoped wurtzites' static permittivity, 8% on 5 values (mark 15%); AlScN's stiffness, 5% on 14 values (mark 10%) and 8% on 6 changes with doping (mark 50%); AlScN's piezoelectric constants e, 10% on 11 values (mark 20%) and 22% on 2 changes with doping (mark 50%); AlScN's piezoelectric constants d, 13% on 7 values (mark 30%); d33 in wurtzite alloys other than AlScN, 57% on 4 values (mark 30%), which misses; their gain in d33, 37% on 6 changes with doping (mark 50%); AlN alloys' coupling, 36% on 7 values (mark 30%) and 65% on 2 changes with doping (mark 50%), which misses; AlN alloys' sound speed, 6% on 5 values (mark 7%) and 20% on 3 changes with doping (mark 50%); AlN alloys' static permittivity, 19% on 8 values (mark 20%); wurtzites' optical permittivity, 12% on 11 values (mark 10%) and 37% on 5 changes with doping (mark 50%), which misses.", "For AlN and its alloys alone, the sizes were off by these amounts: static permittivity −35 to +15% (9 values); constants e −13 to +24% (14 values); constants d −22 to +28% (9 values); coupling −4 to +94% (7 values); stiffness −16 to +14% (19 values); optical permittivity −6 to −3% (3 values).", "Most alloys' measured values are films' or resonators', and laboratories differ by up to about half, so that error may not all be the method's. Strained films, GaN's piezoelectric constants and hosts other than AlN, GaN and ZnO weren't checked against measurements.", "Against denser k-meshes, in three alloys, the semilocal permittivities, stiffnesses and e33 moved by 0.2% at most, and the shears' e by under 2%.", "In 8 polar cells VASP, along our DFT code's patterns of shifts, differed on average by 12.6% in the ions' part of ε33, 1.2% in e33 and 0.3% in C33.", "In 12 nitride alloys, the standard deviation between two or three quasi-random arrangements was 0 to 8% in e33, 1 to 12% in d33f and 0 to 5% in ε33."], "phases": {"wurtzite": {"static_permittivity_33": {"r²SCAN+rVV10": 11.12, "r²SCAN": 11.13, "PBEsol": 11.98, "LDA": 11.69}, "static_permittivity_11": {"r²SCAN+rVV10": 8.47, "r²SCAN": 8.5, "PBEsol": 9.01, "LDA": 8.81}, "optical_permittivity_33": {"r²SCAN+rVV10": 4.75, "r²SCAN": 4.73, "PBEsol": 5.21, "LDA": 5.11}, "optical_permittivity_11": {"r²SCAN+rVV10": 4.51, "r²SCAN": 4.49, "PBEsol": 4.91, "LDA": 4.82}, "e33_C_per_m2": {"r²SCAN+rVV10": 2.16, "r²SCAN": 2.09, "PBEsol": 2.27, "LDA": 2.35}, "e31_C_per_m2": {"r²SCAN+rVV10": -0.62, "r²SCAN": -0.59, "PBEsol": -0.66, "LDA": -0.69}, "e15_C_per_m2": {"r²SCAN+rVV10": -0.24, "r²SCAN": -0.22, "PBEsol": -0.26, "LDA": -0.28}, "d33f_pm_per_V": {"r²SCAN+rVV10": 7.82, "r²SCAN": 7.55, "PBEsol": 9.06, "LDA": 9.04}, "e31f_C_per_m2": {"r²SCAN+rVV10": -1.52, "r²SCAN": -1.44, "PBEsol": -1.69, "LDA": -1.78}, "thickness_coupling_kt2_percent": {"r²SCAN+rVV10": 14.6, "r²SCAN": 13.8, "PBEsol": 16.2, "LDA": 17.0}, "C33_GPa": {"r²SCAN+rVV10": 276, "r²SCAN": 277, "PBEsol": 250, "LDA": 260}, "C11_GPa": {"r²SCAN+rVV10": 343, "r²SCAN": 341, "PBEsol": 319, "LDA": 335}, "C12_GPa": {"r²SCAN+rVV10": 130, "r²SCAN": 127, "PBEsol": 127, "LDA": 135}, "C13_GPa": {"r²SCAN+rVV10": 115, "r²SCAN": 113, "PBEsol": 114, "LDA": 121}, "C44_GPa": {"r²SCAN+rVV10": 115, "r²SCAN": 115, "PBEsol": 105, "LDA": 110}, "sound_speed_along_c_km_per_s": {"r²SCAN+rVV10": 8.96, "r²SCAN": 8.96, "PBEsol": 8.64, "LDA": 8.75}, "gap_eV": {"r²SCAN+rVV10": 3.13, "r²SCAN": 3.15, "PBEsol": 2.68, "LDA": 2.67, "HSE06": 3.91}, "lattice_constants_A": {"r²SCAN+rVV10": [3.203, 4.959], "r²SCAN": [3.207, 4.969], "PBEsol": [3.212, 4.961], "LDA": [3.186, 4.918]}, "what_explains_them_in_r²SCAN+rVV10": {"c_over_a": 1.548, "mean_u": 0.39, "least_and_most_buckling_of_a_column_A": [0.31, 0.61], "volume_per_cation_site_A3": 22.03, "density_g_per_cm3": 4.025, "by_element": {"Al": {"coordination": 4.0, "bond_A": 1.904, "bader_charge_e": 2.5, "born_charge_11_33_e": [2.57, 2.74], "shift_against_N_pm_per_MV_per_cm": 0.25, "shift_against_N_pm_per_percent_of_strain": 1.08}, "Mg": {"coordination": 4.0, "bond_A": 2.065, "bader_charge_e": 1.7, "born_charge_11_33_e": [1.83, 2.07], "shift_against_N_pm_per_MV_per_cm": 0.32, "shift_against_N_pm_per_percent_of_strain": 1.57}, "Hf": {"coordination": 4.0, "bond_A": 2.047, "bader_charge_e": 2.34, "born_charge_11_33_e": [3.49, 4.09], "shift_against_N_pm_per_MV_per_cm": 0.41, "shift_against_N_pm_per_percent_of_strain": 2.17}, "N": {"coordination": 3.9, "bond_A": 1.922, "bader_charge_e": -2.42, "born_charge_11_33_e": [-2.58, -2.8]}}, "mean_stress_in_the_plane_GPa": 3.9, "effective_polar_frequency_11_33_per_cm": [630, 537], "ions'_part_of_the_permittivity_33": {"linear": 6.36, "between fields of ±1 MV/cm": 6.36}, "with_the_ions_clamped": {"e33_C_per_m2": -0.38, "C33_GPa": 414}, "ions'_part_of_e33_C_per_m2": {"linear": 2.53, "between strains of ±0.5%": 2.54}}}}, "changes": {"from": "AlN with Mg on 8.33% of the cation sites and Hf on 8.33% of the cation sites, as a (0001) film at 0% biaxial strain", "the wurtzite phase's static permittivity along c": {"r²SCAN+rVV10": 0.36, "r²SCAN": 0.34, "PBEsol": 0.41, "LDA": 0.41, "methods_agree_on_the_sign": "yes"}, "the wurtzite phase's e33, in C/m²": {"r²SCAN+rVV10": 0.25, "r²SCAN": 0.24, "PBEsol": 0.27, "LDA": 0.27, "methods_agree_on_the_sign": "yes"}, "the wurtzite phase's d33 with its plane clamped, in pm/V": {"r²SCAN+rVV10": 1.56, "r²SCAN": 1.48, "PBEsol": 1.89, "LDA": 1.89, "methods_agree_on_the_sign": "yes"}, "the wurtzite phase's thickness coupling kt², in %": {"r²SCAN+rVV10": 3.5, "r²SCAN": 3.3, "PBEsol": 3.9, "LDA": 4.1, "methods_agree_on_the_sign": "yes"}, "the wurtzite phase's C33, in GPa": {"r²SCAN+rVV10": -29, "r²SCAN": -28, "PBEsol": -28, "LDA": -30, "methods_agree_on_the_sign": "yes"}}, "r²SCAN+rVV10_structure_of_the_wurtzite_phase": {"cell_A": [[9.608, 0.0, 0.0], [0.0, 11.095, 0.0], [0.0, 0.0, 9.919]], "fractional_positions": {"Al": "0.9999 0.9996 0.9988; 0.1657 0.2465 0.9982; 0.0018 0.1615 0.2514; 0.1636 0.4076 0.2490; 0.9987 0.9988 0.5025; 0.1635 0.2454 0.5026; 0.9996 0.1656 0.7502; 0.1640 0.4119 0.7523; 0.0059 0.5029 0.9944; 0.1597 0.7559 0.9953; 0.0021 0.6725 0.2545; 0.1622 0.9247 0.2524; 0.9965 0.5005 0.5078; 0.1602 0.7584 0.5060; 0.0001 0.6686 0.7497; 0.1652 0.9203 0.7512; 0.3323 0.0001 0.9979; 0.5012 0.2486 0.9994; 0.3318 0.1679 0.2502; 0.5010 0.4028 0.2486; 0.5023 0.2428 0.5029; 0.3342 0.1624 0.7509; 0.3326 0.4920 0.0011; 0.4992 0.7561 0.9905; 0.5021 0.9291 0.2550; 0.5036 0.7584 0.5098; 0.4981 0.9198 0.7513; 0.8326 0.2450 0.9936; 0.6661 0.1591 0.2525; 0.6694 0.9981 0.5029; 0.8334 0.2454 0.5056; 0.6651 0.1655 0.7507; 0.8354 0.4165 0.7552; 0.6620 0.4982 0.9900; 0.8401 0.7536 0.9940; 0.8359 0.9237 0.2528; 0.6723 0.4988 0.5119; 0.8368 0.7530 0.5071; 0.6706 0.6697 0.7522; 0.8360 0.9179 0.7518", "Mg": "0.3319 0.0024 0.4985; 0.5010 0.4100 0.7507; 0.3307 0.6693 0.7559; 0.6673 0.0002 0.9952", "Hf": "0.3277 0.6708 0.2270; 0.3320 0.4966 0.4936; 0.8376 0.4127 0.2405; 0.6689 0.6730 0.2442", "N": "0.9992 0.0026 0.1916; 0.1618 0.2473 0.1908; 0.9976 0.1650 0.4434; 0.1488 0.4107 0.4396; 0.9989 0.0030 0.6932; 0.1647 0.2479 0.6947; 0.9999 0.1660 0.9421; 0.1662 0.4138 0.9455; 0.0138 0.5088 0.1891; 0.1515 0.7620 0.1893; 0.9987 0.6642 0.4453; 0.1527 0.9141 0.4389; 0.0000 0.4993 0.6985; 0.1544 0.7576 0.6941; 0.0012 0.6655 0.9417; 0.1650 0.9189 0.9451; 0.3313 0.0024 0.1959; 0.5029 0.2426 0.1935; 0.3314 0.1835 0.4376; 0.5175 0.4111 0.4422; 0.3304 0.9990 0.7044; 0.4994 0.2350 0.6894; 0.3326 0.1679 0.9460; 0.4973 0.4158 0.9576; 0.3327 0.4838 0.2049; 0.5014 0.7677 0.1860; 0.3331 0.6793 0.4414; 0.5123 0.9134 0.4424; 0.3204 0.4940 0.6913; 0.5116 0.7543 0.6972; 0.3298 0.6632 0.9780; 0.4880 0.9136 0.9401; 0.6699 0.9990 0.2035; 0.8343 0.2371 0.1895; 0.6705 0.1651 0.4446; 0.8343 0.4154 0.4476; 0.6702 0.9996 0.6963; 0.8344 0.2518 0.6961; 0.6664 0.1789 0.9387; 0.8366 0.4177 0.9542; 0.6562 0.4956 0.1871; 0.8460 0.7572 0.1900; 0.6690 0.6650 0.4501; 0.8350 0.9148 0.4455; 0.6798 0.5058 0.6996; 0.8351 0.7508 0.6963; 0.6684 0.6679 0.9517; 0.8465 0.9117 0.9396"}}, "run_times": ["one phase's search with PET-MAD, and its r²SCAN+rVV10 relaxations in our DFT code, 2 runs (96 atoms): 154 to 206 s each on 8 vCPUs (AMD EPYC).", "one phase's r²SCAN+rVV10 relaxations in our DFT code as a clamped film, with starts and steps from PET-MAD (96 atoms): 154 s on 8 vCPUs (Intel Xeon).", "r²SCAN+rVV10 relaxations and responses to fields and strains, for 1 phase, in our DFT code (96 atoms): 1,173 s on 16 vCPUs (Intel Xeon).", "the phases relaxed again in r²SCAN, in our DFT code, with steps from PET-MAD (96 atoms): 74 s on 8 vCPUs (AMD EPYC).", "r²SCAN relaxations and responses to fields and strains, for 1 phase, in our DFT code (96 atoms): 400 s on 16 vCPUs (AMD EPYC).", "the phases relaxed again in PBEsol, in our DFT code, with steps from PET-MAD (96 atoms): 72 s on 8 vCPUs (Intel Xeon).", "PBEsol relaxations and responses to fields and strains, for 1 phase, in our DFT code (96 atoms): 374 s on 16 vCPUs (Intel Xeon).", "the phases relaxed again in LDA, in our DFT code, with steps from PET-MAD (96 atoms): 41 s on 8 vCPUs (AMD EPYC).", "LDA relaxations and responses to fields and strains, for 1 phase, in our DFT code (96 atoms): 1,243 s on 16 vCPUs (Intel Xeon).", "HSE06 single points in our DFT code, with a search for lower electronic states (96 atoms): 11 s on one H100."]}